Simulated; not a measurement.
{"formula": "BaAl4Sb2O12", "space_group": "I4/m", "property": "Seebeck coefficient against doping and temperature", "of": {"carriers": "holes"}, "method": {"name": "Boltzmann equation at a constant relaxation time, on r²SCAN's bands with spin–orbit coupling", "program": "The DFT code and BoltzTraP2 26.3.1", "known_error": "In our only tests with gaps over 1 eV in r²SCAN, on three oxides and TiCoSb, whose gaps reach 2.2 eV, it fell short of all 14 measured coefficients, typically by a third."}, "notes": ["BoltzTraP2 interpolated the bands from 60 k-points that symmetry leaves distinct, and misses further points near the edges by about 1 meV.", "Each mass is that of one parabolic band with as many holes and the same conductivity or Seebeck coefficient.", "The values without an axis are for grains of all orientations side by side.", "While one sign of carrier conducts, the coefficient depends on how the relaxation time changes with energy, and not on its length. The second set of values has scattering in proportion to the density of states, which in doped crystals missed measurements by more, nearly always falling short, and sometimes had the wrong sign.", "The highest power factor is sought among the dopings of 10¹⁷ to 10²¹ per cm³ that give the coefficient the carriers' own sign, and leave the Fermi level within 0.5 eV of the gap.", "Doping only moves the Fermi level in the static crystal's bands, which is crude at 10²¹ per cm³. Phonon drag and polarons are left out, and whether the crystal can be so doped or so heated isn't calculated.", "The remaining notes are on the crystal's structure and ground state.", "The gap in r²SCAN is typically 20 to 30% too narrow, by our tests."], "structure": {"cell": {"a": 9.88, "c": 8.784}, "sites": [["Ba", "4e", 0, 0, 0.2153], ["Al", "16i", 0.1499, 0.3341, 0.1654], ["Sb", "8h", 0.1628, 0.6495, 0], ["O", "8h", 0.1495, 0.1997, 0], ["O", "8h", 0.1582, 0.4525, 0], ["O", "16i", 0.0382, 0.6688, 0.1743], ["O", "16i", 0.1564, 0.2024, 0.3315]], "relaxed_in": "r²SCAN", "starting_structure": "a calculated one from the Materials Project"}, "values": {"net_doping_per_cm3": [1e+18, 1e+19, 1e+20, 1e+21], "seebeck_coefficient_microvolt_per_K": {"300 K": [597, 400, 209, 55], "600 K": [676, 477, 281, 94], "900 K": [722, 524, 326, 137]}, "seebeck_coefficient_with_scattering_by_density_of_states_microvolt_per_K": {"300 K": [540, 343, 158, 12], "600 K": [623, 425, 229, 45], "900 K": [671, 472, 275, 84]}, "seebeck_coefficient_by_axis_microvolt_per_K": {"a": {"300 K": [594, 396, 206, 50], "600 K": [668, 470, 272, 81], "900 K": [707, 509, 311, 116]}, "c": {"300 K": [604, 407, 218, 63], "600 K": [691, 493, 297, 116], "900 K": [748, 549, 352, 169]}}, "conductivity_over_relaxation_time_1e18_per_ohm_m_s": {"300 K": [0.012, 0.12, 1.1, 8.8], "600 K": [0.009, 0.09, 0.88, 6.6], "900 K": [0.0065, 0.065, 0.63, 5.0]}, "conductivity_over_relaxation_time_by_axis_1e18_per_ohm_m_s": {"a": {"300 K": [0.012, 0.12, 1.2, 8.5], "600 K": [0.0091, 0.09, 0.87, 6.2], "900 K": [0.0062, 0.062, 0.6, 4.5]}, "c": {"300 K": [0.011, 0.11, 1.0, 9.2], "600 K": [0.009, 0.09, 0.88, 7.2], "900 K": [0.0072, 0.071, 0.7, 6.0]}}, "fermi_level_below_the_valence_band_top_eV": {"300 K": [-0.12, -0.06, 0.01, 0.14], "600 K": [-0.29, -0.17, -0.05, 0.11], "900 K": [-0.5, -0.32, -0.14, 0.07]}, "conductivity_mass_in_electron_masses": {"300 K": [2.4, 2.4, 2.5, 3.2], "600 K": [3.1, 3.1, 3.2, 4.3], "900 K": [4.3, 4.3, 4.4, 5.7]}, "seebeck_mass_in_electron_masses": {"300 K": [2.2, 2.2, 2.2, 1.9], "600 K": [2.0, 2.0, 2.0, 1.7], "900 K": [2.0, 2.0, 1.9, 1.8]}, "highest_power_factor_over_relaxation_time_1e10_W_per_m_K2_s": {"300 K": 5.5, "600 K": 8.9, "900 K": 10}, "doping_at_that_power_factor_per_cm3": {"300 K": 2e+20, "600 K": 3e+20, "900 K": 5e+20}, "seebeck_coefficient_at_that_power_factor_microvolt_per_K": {"300 K": 150, "600 K": 182, "900 K": 188}, "gap_of_these_bands_eV": 4.39}, "ground_state": {"method": "r²SCAN", "program": "dft", "energy_above_hull_meV_per_atom": 0, "magnetic_order": "none"}, "notes_on_the_results": {"notes": ["The bands have a gap of 4.39 eV, against a gap of 4.38 eV without spin–orbit coupling.", "Within 0.3 eV of their top, the valence bands have maxima at Γ (one valley) and at the zone-boundary point k = (0.5, 0, 0.5) (one valley, 0.29 eV lower). Here k is in the reciprocal axes of the conventional cell. Valleys with a barrier of under 15 meV between them count as one."]}, "run_times": {"this_property": ["r²SCAN+SOC single point with band energies, 3 runs (38 atoms, 3×3×3 k-mesh): from 30 s (bands at 21 k-points) to 53 s (bands at 45 k-points) on 16 vCPUs (AMD EPYC), summing to 1.9 min.", "BoltzTraP2, band interpolation and Boltzmann transport (38 atoms, 24 bands, 60 irreducible k-points): 6 s on 4 vCPUs (AMD EPYC).", "BoltzTraP2, band interpolation and search for valleys (38 atoms, 24 bands, 60 irreducible k-points): 2 s on 4 vCPUs (AMD EPYC).", "Together these used 31 vCPU-minutes."]}}